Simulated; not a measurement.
{"formula": "AgPO3", "space_group": "P2_1/c", "property": "orbital make-up of the electronic states", "method": {"name": "r²SCAN, with Löwdin's projections of the states", "program": "our DFT code", "known_error": "In our tests on 61 crystals, our DFT code and VASP agreed within 0.05 eV on a centre and 1 point on a share nine times in ten, but another choice of orbitals often changes a share by 10 to 60% of itself, and typically moves a centre by 0.1 eV, or by 0.3 for an early metal's d and 0.7 for a metal's p."}, "notes": ["Our DFT code projects the states on free atoms' orbitals, made orthogonal by Löwdin's method, and our own script averages over energy, so counts and shares are approximate.", "A shell's centre is the mean energy of the middle 80% of its filled states, over all its element's atoms, and its marks are the means around their 10% and 90% points. Its count includes its share of the bonds, so a formally empty shell has one too.", "Energies are from the valence-band top, and states are counted down to −12 eV. A shell may have gaps between its marks, so its centre is a mean and needn't be a level. Weight in a distant band can pull a mark far out, and the centre too.", "The shares of the highest filled and the lowest empty state are means over any states that are degenerate with them. Those within 0.3 eV can differ, since a flatter band nearby can outweigh that state.", "The remaining notes are on the crystal's structure and ground state.", "r²SCAN puts Cu's and Ag's filled d levels too high, so such a compound's gap is typically 0.8 to 1.5 eV too narrow, and can close."], "caution": "Some of these results are doubtful; see the notes after them.", "values": {"filled_shells": {"Ag 4d": {"electrons_per_atom": 9.9, "centre_eV": -1.13, "lower_mark_eV": -3.0, "upper_mark_eV": -0.3}, "P 3p": {"electrons_per_atom": 1.1, "centre_eV": -6.67, "lower_mark_eV": -10.6, "upper_mark_eV": -2.9}, "O 2p": {"electrons_per_atom": 4.9, "centre_eV": -4.25, "lower_mark_eV": -7.8, "upper_mark_eV": -1.5}}, "shares_within_0.3_eV_of_the_valence_band_top_percent": {"Ag 4d": 69, "O 2p": 28, "P 3p": 1, "the rest": 2}, "shares_within_0.3_eV_of_the_conduction_band_bottom_percent": {"O 2p": 5, "Ag 4d": 2, "the rest": 92}, "shares_of_the_highest_filled_state_percent": {"Ag 4d": 64, "O 2p": 34, "the rest": 2}, "shares_of_the_lowest_empty_state_percent": {"O 2p": 3, "Ag 4d": 2, "the rest": 94}}, "structure": {"cell": {"a": 7.348, "b": 5.972, "c": 13.643, "beta": 118.53}, "sites": [["Ag", "4e", 0.0068, 0.1737, 0.1208], ["Ag", "4e", 0.2323, 0.0869, 0.4644], ["P", "4e", 0.242, 0.696, 0.2284], ["P", "4e", 0.435, 0.6065, 0.6115], ["O", "4e", 0.1166, 0.6379, 0.7525], ["O", "4e", 0.1339, 0.5512, 0.1267], ["O", "4e", 0.2449, 0.0323, 0.0443], ["O", "4e", 0.3617, 0.5461, 0.3376], ["O", "4e", 0.4341, 0.6829, 0.7246], ["O", "4e", 0.4777, 0.7, 0.0569]], "relaxed_in": "r²SCAN", "starting_structure": "a measured one from the Crystallography Open Database"}, "ground_state": {"method": "r²SCAN", "program": "our DFT code", "energy_above_hull_meV_per_atom": 0, "magnetic_order": "none"}, "notes_on_the_results": {"notes": ["What a shell has below the lowest energy that is counted, as in the 2s bands of N, O and F, is left out, so its count can be short. That limit may run through a band here, so the marks and centres of P 3p may depend on it.", "The rest of the states lies in shells that aren't named, such as most elements' outer s, or in no orbital, as between the atoms. At the conduction-band bottom it is so large that the named shells are a poor description. Most metals' empty p shells aren't projected on, so their neighbours' counts and shares take in part of that weight."]}, "run_times": {"this_property": ["Our DFT code, r²SCAN single point with density of states (40 atoms, 60 k-points, 400-point k-mesh for the density of states): 1.8 min on 16 vCPUs (AMD EPYC)."]}}